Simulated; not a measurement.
{"formula": "CaMoON2", "space_group": "P1", "property": "elastic stiffness", "method": {"name": "r²SCAN, from the stresses under small strains with the atoms relaxed, at 0 K", "program": "dft", "known_error": "In our tests of r²SCAN on semiconductors and insulators without moments, the bulk modulus was typically 6% from the measured one (167 crystals), and the shear modulus 4%, mostly too high (57)."}, "notes": ["The remaining notes are on the crystal's structure and ground state.", "The gap in r²SCAN is typically 20 to 30% too narrow, by our tests."], "caution": "Some of these results are doubtful; see the notes after them.", "values": {"bulk_modulus_GPa": null, "shear_modulus_GPa": null, "young_modulus_GPa": null, "poisson_ratio": null, "elastically_stable": null, "elastic_constants_GPa": null, "density_g_per_cm3": 4.86}, "structure": {"cell": {"a": 5.52, "b": 5.571, "c": 9.635, "alpha": 75.06, "beta": 73.56, "gamma": 60.94}, "sites": [["Ca", "1a", 0, 0, 0], ["Ca", "1a", 0.2271, 0.3067, 0.2477], ["Ca", "1a", 0.4859, 0.5404, 0.4799], ["Ca", "1a", 0.7353, 0.7788, 0.7497], ["Mo", "1a", 0.1126, 0.1623, 0.6151], ["Mo", "1a", 0.4022, 0.3818, 0.857], ["Mo", "1a", 0.6352, 0.6327, 0.1074], ["Mo", "1a", 0.8485, 0.9261, 0.3713], ["O", "1a", 0.2643, 0.6912, 0.2834], ["O", "1a", 0.2798, 0.1451, 0.8042], ["O", "1a", 0.483, 0.0238, 0.0675], ["O", "1a", 0.7793, 0.6773, 0.2918], ["N", "1a", 0.0041, 0.5163, 0.5531], ["N", "1a", 0.0167, 0.0548, 0.4848], ["N", "1a", 0.2991, 0.6751, 0.7273], ["N", "1a", 0.4754, 0.5593, 0.9933], ["N", "1a", 0.5246, 0.0331, 0.5101], ["N", "1a", 0.7684, 0.2188, 0.2304], ["N", "1a", 0.7817, 0.1756, 0.7825], ["N", "1a", 0.9821, 0.5384, 1.0008]], "relaxed_in": "r²SCAN", "starting_structure": "a calculated one from the Open Quantum Materials Database"}, "ground_state": {"method": "r²SCAN", "program": "dft", "energy_above_hull_meV_per_atom": 88, "magnetic_order": "none"}, "notes_on_the_results": {"notes": ["A strain of about 1% moves atoms by up to 0.15 Å, too far for the stresses to be taken as linear in it, so there are no reliable elastic constants. The crystal is very soft along that motion, or unstable. Atoms of the site Ca1, counting that element's sites in the structure's order, move furthest, one of them roughly along a, under the strain ε₅ = −1.5% (x along a and y in the plane of a and b).", "A linear fit to the stresses all the same gives, in GPa, C₁₁ = 277, C₁₂ = 88.9, C₁₃ = 84.5, C₂₂ = 236, C₂₃ = 79.7, C₃₃ = 249, C₄₄ = 64.8, C₅₅ = 29.9, C₆₆ = 79.2, C₁₄ = 2.6, C₁₅ = −4.3, C₁₆ = 5.2, C₂₄ = 48.2, C₂₅ = 1.5, C₂₆ = 0.8, C₃₄ = 24.8, C₃₅ = −0.5, C₃₆ = 3.7, C₄₅ = 9.8, C₄₆ = −1.3, C₅₆ = −6.4 (atoms relaxed under strains of about 1%, x along a and y in the plane of a and b). Hill's mean of those gives a bulk modulus of 134 GPa and a shear modulus of 60.9 GPa. These numbers may be far off, and don't count as results."]}, "run_times": {"this_property": ["r²SCAN relaxation in a fixed cell for the elastic constants, 12 runs (20 atoms, 90 k-points): from 30 s to 2.3 min (both of those: 8 steps) on 16 vCPUs, summing to 13 min."]}}